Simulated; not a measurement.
{"formula": "WCrRuPt", "space_group": "Pmmm", "property": "Mössbauer parameters", "of": {"nucleus": "99Ru"}, "method": {"name": "r²SCAN", "program": "dft", "known_error": "In our tests its isomer shifts missed 11 measured ones by 0.06 mm/s on average, of a range of 1.9."}, "notes": ["The parameters are for atoms at rest. Velocities are for the γ ray of 89.4 keV. The coupling is eQVzz, for the excited level's tabulated quadrupole moment Q of +231 mb (Stone, IAEA, INDC(NDS)-0833, 2021).", "The hyperfine field rests on the calculated magnetic order, leaves out its orbital and dipolar parts, which can be as large, and isn't given as a value. In our tests on two oxides, with parallel spins, it was 0.9 and 2.9 times the measured one.", "The isomer shift is against Ru metal, from the density at the nucleus by a straight line that is fitted to the measured shifts of 11 sites. Four of those are complex ions, which we calculated in salts of our own choice. We haven't compared this nucleus's calculated couplings with measured ones.", "Spin–orbit coupling is left out, which can move the gradients at and beside W and Pt. In our tests it moved some heavy elements' by next to nothing, and Bi's in Bi₂Se₃ by over half.", "The gradients are those of the magnetic state, whose order, uneven filling of the orbitals or slight distortion can give a site a gradient or an asymmetry that the structure's symmetry forbids.", "The remaining notes are on the crystal's structure and ground state.", "r²SCAN puts the magnetic metals Cr, Fe and Co too low in energy beside many of their compounds, so one that has been made can seem unstable, most of all where that element is among its competing phases.", "r²SCAN can give a metal moments that are too large, or that the real one lacks, and can choose the wrong order."], "values": {"sites": {"Ru": {"isomer_shift_mm_per_s": -0.05, "quadrupole_coupling_mm_per_s": 0.13, "Vzz_1e21_V_per_m2": 1.68, "asymmetry": 0.5, "Vzz_axis": "along b", "contact_hyperfine_field_T": null}}}, "structure": {"cell": {"a": 3.771, "b": 3.799, "c": 3.959}, "sites": [["W", "1a", 0, 0, 0], ["Cr", "1d", 0.5, 0, 0.5], ["Ru", "1f", 0.5, 0.5, 0], ["Pt", "1g", 0, 0.5, 0.5]], "relaxed_in": "r²SCAN", "starting_structure": "a calculated one from the Alexandria database"}, "ground_state": {"method": "r²SCAN", "program": "dft", "energy_above_hull_meV_per_atom": 146, "magnetic_order": "antiferromagnetic"}, "notes_on_the_results": {"notes": ["At Ru the calculation gives a contact hyperfine field of zero.", "By Löwdin's projections, Ru's d orbitals hold 7.33 electrons, and dxy + dx²−y² − (dxz + dyz)/2 − dz² is −0.01, with z along the axis of Vzz. These counts move charge from anions to cations, so they compare only between sites with like neighbours, and to about 0.03 electron. A positive imbalance makes Vzz more positive, but uneven p orbitals, which aren't counted, often outweigh it."]}, "run_times": {"this_property": ["r²SCAN single point with electric field gradients, 2 runs (8 atoms, spin-polarised): 36 s (15×15×15 k-mesh) and 43 s (12×12×12 k-mesh) on 16 vCPUs.", "r²SCAN single point (8 atoms, 2,025 k-points, spin-polarised): 60 s on 16 vCPUs (Intel Xeon).", "Together these used 37 vCPU-minutes."]}}